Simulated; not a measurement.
{"formula": "CuFeS2", "space_group": "I-42d", "property": "effective masses", "method": {"name": "r²SCAN without spin–orbit coupling or phonons, as the bare bands' conductivity masses, averaged over each edge's carriers at 300 K", "program": "The DFT code and BoltzTraP2 26.3.1", "known_error": "We have no test on magnets, whose masses depend strongly on the functional."}, "notes": ["A carrier's mass is the harmonic mean over directions.", "The distance to the next band is the least at one k-point, among the states within 0.1 eV of the edge.", "The moments are held in their order, which a real crystal may have lost at 300 K. Another order, even of nearly the same energy, can halve or double a heavy mass.", "Coordinates of k are in the reciprocal axes of the conventional cell.", "The remaining notes are on the crystal's structure and ground state.", "r²SCAN's large moments can open a gap in a chalcogenide or pnictide of Fe, Co or Ni that is really a metal, as FeSe is, though a real gap may also be over twice as wide.", "r²SCAN can choose the wrong magnetic order, or give one to a crystal that really has none."], "caution": "Some of these results are doubtful; see the notes after them.", "structure": {"cell": {"a": 5.262, "c": 10.398}, "sites": [["Cu", "4a", 0, 0, 0], ["Fe", "4b", 0, 0, 0.5], ["S", "8d", 0.2548, 0.25, 0.125]], "relaxed_in": "r²SCAN", "starting_structure": "a measured one from the Crystallography Open Database"}, "values": {"electron_mass_mₑ": 1.6, "electron_masses_by_direction_mₑ": {"in the ab plane": 1.8, "along c": 1.4}, "electron_density_of_states_mass_mₑ": 1.8, "effective_density_of_conduction_states_at_300_K_per_cm3": 6.3e+19, "conduction_bottom_at": "zone-boundary point k = (0, 0, 1)", "distance_to_the_next_conduction_band_of_its_spin_eV": 0.13, "hole_mass_mₑ": 1.1, "hole_masses_by_direction_mₑ": {"in the ab plane": 0.82, "along c": 2.4}, "hole_density_of_states_mass_mₑ": 1.9, "effective_density_of_valence_states_at_300_K_per_cm3": 6.5e+19, "valence_top_at": "zone-boundary point k = (0.5, 0.5, 0)", "distance_to_the_next_valence_band_of_its_spin_eV": 0.01}, "ground_state": {"method": "r²SCAN", "program": "dft", "energy_above_hull_meV_per_atom": 0, "magnetic_order": "antiferromagnetic"}, "notes_on_the_results": {"notes": ["The gap of these bands, 0.48 eV, is well under HSE06's, 1.58, but HSE06 can overstate the gaps of such compounds, so either may be the nearer.", "The real crystal may be a metal, without these band edges."]}, "run_times": {"this_property": ["r²SCAN single point with band energies, 5 runs (8 atoms, 245 k-points, spin-polarised): from 18 s (bands at 128 k-points) to 35 s (bands at 320 k-points) on 16 vCPUs (AMD EPYC), summing to 2.3 min.", "BoltzTraP2, band interpolation and Boltzmann transport (8 atoms, 12 bands, 645 irreducible k-points): 12 s on 4 vCPUs (Intel Xeon).", "Together these used 38 vCPU-minutes."]}}